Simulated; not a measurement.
{"formula": "BaPdPtGa5", "space_group": "Imm2", "property": "electric field gradients and quadrupole couplings", "method": {"name": "r²SCAN", "program": "our DFT code", "known_error": "In our tests on 74 crystals, 83 quadrupole couplings of various elements lay typically 10% from the measured ones, and within 25% four times in five, though small ones can be far off."}, "notes": ["The gradients are for atoms at rest. Vzz is the tensor's principal value of largest size. A coupling is the size of eQVzz/h, for the isotope's tabulated quadrupole moment Q (Stone, IAEA, INDC(NDS)-0833, 2021). A site's number counts its element's sites in the structure's order. The gradients are calculated with harder PAW data than usual, which can change the gradients at elements other than Pt by about a tenth.", "Spin–orbit coupling is left out, which can move the gradients at and beside Pt. In our tests it moved some heavy elements' by next to nothing, and Bi's in Bi₂Se₃ by over half.", "The gradient at Pt is what is left of large parts that cancel. In our repeats of gradients over 0.3 × 10²¹ V/m² that passed our other checks, our DFT code's and VASP's sizes differed by over a quarter at 3 of 36 sites of Pd and 12 of 55 of Pt."], "caution": "Some of these results are doubtful; see the notes after them.", "structure": {"cell": {"a": 4.239, "b": 7.22, "c": 10.362}, "sites": [["Ba", "2a", 0, 0, 0], ["Pd", "2b", 0, 0.5, 0.2316], ["Pt", "2b", 0, 0.5, 0.7701], ["Ga", "2b", 0, 0.5, 0.0023], ["Ga", "4d", 0, 0.1909, 0.3441], ["Ga", "4d", 0, 0.1906, 0.6527]], "relaxed_in": "r²SCAN", "starting_structure": "a calculated one from the Open Quantum Materials Database"}, "values": {"sites": {"Ba": {"Vzz_1e21_V_per_m2": 9.31, "asymmetry": 0.2, "isotope": "137Ba", "quadrupole_coupling_size_MHz": 53.1, "highest_NQR_line_MHz": 26.7}, "Pd": {"Vzz_1e21_V_per_m2": null}, "Ga1": {"Vzz_1e21_V_per_m2": -15.3, "asymmetry": 0.1, "isotope": "69Ga", "quadrupole_coupling_size_MHz": 63.3, "highest_NQR_line_MHz": 31.7}, "Ga2": {"Vzz_1e21_V_per_m2": 5.94, "asymmetry": 0.89, "isotope": "69Ga", "quadrupole_coupling_size_MHz": 24.6, "highest_NQR_line_MHz": 13.8}, "Ga3": {"Vzz_1e21_V_per_m2": -5.89, "asymmetry": 0.6, "isotope": "69Ga", "quadrupole_coupling_size_MHz": 24.3, "highest_NQR_line_MHz": 12.9}}}, "ground_state": {"method": "r²SCAN", "program": "our DFT code", "energy_above_hull_meV_per_atom": 26, "magnetic_order": "none"}, "notes_on_the_results": {"notes": ["In 10²¹ V/m², Vzz comes out as +0.83 (asymmetry 0.41) at Pd. That isn't given as a value, since it changes much with the k-points.", "At Pt, a coarser mesh of k-points changes the gradient by 22%.", "By Löwdin's projections, Pt's d orbitals hold 8.97 electrons, and dxy + dx²−y² − (dxz + dyz)/2 − dz² is −0.03, with z along the axis of Vzz. These counts move charge from anions to cations, so they compare only between sites with like neighbours, and to about 0.03 electron. A positive imbalance makes Vzz more positive, but uneven p orbitals, which aren't counted, often outweigh it.", "At Ba, Ga1, Ga2 and Ga3, a coarser mesh of k-points may change the gradient by up to a quarter, or by 0.04 × 10²¹ V/m² where it is small.", "Where the asymmetry is near 1, Vzz's sign and axis say little."]}, "run_times": {"this_property": ["Our DFT code, r²SCAN single point with electric field gradients, 2 runs (8 atoms, 800 eV cutoff): 51 s (1,215 k-points) and 1.9 min (2,560 k-points) on 16 vCPUs (AMD EPYC).", "Our DFT code, r²SCAN single point (8 atoms, 576 k-points): 50 s on 4 vCPUs (AMD EPYC).", "Together these used 48 vCPU-minutes."]}}